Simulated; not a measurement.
{"formula": "BiCuF6", "space_group": "C2/m", "property": "one free layer's structure and bands, and the energy to peel it off the crystal", "method": {"name": "r²SCAN+rVV10, with HSE06 for the gap that is marked so", "program": "dft", "known_error": "Layers with moments or a Hubbard U are all but untested against measurement, and in our tests of r²SCAN+rVV10 on others its exfoliation energies lay within the wide scatter of measurements for three crystals and 35% under the one measurement for a fourth, the gaps of 11 monolayers were on average a fifth narrower than tunnelling spectra give on a substrate (which itself narrows them), and the ionisation energies of three dichalcogenides were within 0.15 eV of the usual values on a substrate, so that with the narrow gaps their affinities came out 0.4 to 0.6 eV too large, while wide-gap BN's ionisation energy was 1.5 eV too small. Those tests were all without HSE06."}, "notes": ["The gap is called direct or indirect in the zone of the layer's magnetic cell.", "Here k is in the reciprocal vectors of the layer's cell.", "The layer's other figures leave out spin–orbit coupling.", "The free layer keeps the order of spins that it has within the crystal, and no other was tried.", "The shortest contact between the crystal's layers is F–F.", "The layer was relaxed with about 14 Å of vacuum between its images, keeping its symmetry, and wasn't tested for distortions or unstable vibrations. Its cell is converged to about 0.3% by its stress, with any steps made between relaxations in fixed cells.", "The space group and the ground state are the bulk crystal's, as are the sizes of the errors in the later notes, though their warnings about the method hold for the layer too.", "The remaining notes are on the crystal's structure and ground state.", "Without a U, the gap in r²SCAN+rVV10 of a compound with moments on an open d shell can be several times too narrow.", "r²SCAN+rVV10 can choose the wrong magnetic order, or give one to a crystal that really has none."], "caution": "Some of these results are doubtful; see the notes after them.", "structure": {"free_layer": {"layer_group_in_its_standard_setting": "cmmm", "cell": {"a": 5.252, "b": 10.502, "gamma": 103.1}, "columns": ["element", "x", "y", "height_Å", "moment_within_its_sphere_μB"], "atoms": [["Bi", 0.0, 0.0, 0.0, 0.0], ["Bi", 0.0, 0.5, 0.0, 0.0], ["Cu", 0.5, 0.25, 0.0, -1.17], ["Cu", 0.5, 0.75, 0.0, 1.17], ["F", 0.2874, 0.1432, -1.288, -0.12], ["F", 0.2874, 0.6432, -1.288, 0.12], ["F", 0.7126, 0.3568, -1.288, -0.12], ["F", 0.7126, 0.8568, -1.288, 0.12], ["F", 0.2677, 0.3651, 0.0, -0.09], ["F", 0.2677, 0.8651, 0.0, 0.09], ["F", 0.7323, 0.1349, 0.0, -0.09], ["F", 0.7323, 0.6349, 0.0, 0.09], ["F", 0.2874, 0.1432, 1.288, -0.12], ["F", 0.2874, 0.6432, 1.288, 0.12], ["F", 0.7126, 0.3568, 1.288, -0.12], ["F", 0.7126, 0.8568, 1.288, 0.12]], "relaxed_in": "r²SCAN+rVV10"}, "bulk_crystal": {"cell": {"a": 5.541, "b": 7.491, "c": 4.813, "beta": 100.91}, "sites": [["Bi", "2a", 0, 0, 0], ["Cu", "2d", 0, 0.5, 0.5], ["F", "4i", 0.2146, 0, 0.6488], ["F", "8j", 0.1547, 0.333, 0.772]], "relaxed_in": "r²SCAN+rVV10", "starting_structure": "a calculated one from the Alexandria database"}}, "values": {"exfoliation_energy_meV_per_Å2": 29.7, "exfoliation_energy_meV_per_atom": 97, "exfoliation_energy_without_relaxing_the_layer_meV_per_Å2": 44.5, "layer_band_gap_eV": 1.02, "layer_gap_is_direct": false, "layer_least_direct_gap_eV": 1.24, "layer_valence_top_at": "k = (0.5, −0.5)", "layer_conduction_bottom_at": "k = (0, 0.5)", "layer_band_gap_hse06_eV": 2.19, "layer_band_gap_with_spin_orbit_eV": 0.97, "layer_ionisation_energy_eV": 8.52, "layer_electron_affinity_eV": 7.5, "layer_magnetic_order": "antiferromagnetic", "layer_thickness_between_outermost_nuclei_Å": 2.58, "layer_strain_when_freed_percent": {"least": -6.0, "greatest": 9.1}, "layer_spacing_in_the_crystal_Å": 3.75, "shortest_contact_between_layers_Å": 2.57}, "ground_state": {"method": "r²SCAN+rVV10", "program": "dft", "energy_above_hull_meV_per_atom": 80, "magnetic_order": "antiferromagnetic"}, "notes_on_the_results": {"notes": ["Where the edges lie is less sure than the gap, since other valleys may come close.", "In HSE06, by the DFT code, at the same positions and without spin–orbit coupling, the layer's gap is 2.19 eV. The crystal's gap in HSE06 is 2.98 eV.", "In the DFT code's r²SCAN+rVV10, the layer's gap is 0.97 eV with spin–orbit coupling and 1.02 eV without. The run with the coupling was started with the spins along the layer's normal.", "The cell given is the layer's magnetic one, with 2 times the area of its chemical cell."]}, "run_times": {"this_property": ["r²SCAN+rVV10 single point, 9 runs (16 atoms, spin-polarised): from 7 s (12 k-points, cell with vacuum) to 26 s (15 k-points, cell with vacuum) on 16 vCPUs, summing to 1.9 min.", "r²SCAN+rVV10 relaxation in a fixed cell, 11 runs (16 atoms, 12 k-points, spin-polarised, cell with vacuum): from 8 s (2 steps) to 26 s (5 steps) on 16 vCPUs (AMD EPYC), summing to 3.1 min.", "r²SCAN+rVV10 single point with band energies, 5 runs (16 atoms, spin-polarised, cell with vacuum): from 12 s (8 k-points, bands at 13 k-points) to 26 s (15 k-points, bands at 31 k-points) on 16 vCPUs (AMD EPYC), summing to 1.8 min.", "HSE06 single point with band energies (16 atoms, 8 k-points, bands at 3 k-points, spin-polarised, cell with vacuum): 36 s on 32 vCPUs (AMD EPYC).", "HSE06 single point with band energies (16 atoms, 45 k-points, bands at 6 k-points, spin-polarised): 27 s on 16 vCPUs (AMD EPYC).", "r²SCAN+rVV10+SOC single point with band energies (16 atoms, 8 k-points, bands at 13 k-points, cell with vacuum): 28 s on 16 vCPUs (AMD EPYC).", "Together these used 2.4 vCPU-hours."]}}